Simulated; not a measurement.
{"formula": "LaZnSbO", "space_group": "P4/nmm", "property": "dielectric response", "method": {"name": "r²SCAN perturbation theory, at 0 K", "program": "dft", "known_error": "In our tests against measurements, in r²SCAN, electronic permittivities were typically 5% off (81 crystals)."}, "notes": ["The remaining notes are on the crystal's structure and ground state.", "With spin–orbit coupling a gap in r²SCAN is usually too narrow, so it needn't be nearer the real one than the gap without."], "caution": "Some of these results are doubtful; see the notes after them.", "values": {"static_permittivity": null, "electronic_permittivity": null, "ionic_permittivity": null, "refractive_index": null, "principal_refractive_indices": null, "birefringence": null, "reflectance_below_the_gap": null, "electronic_polarisability_Å3_per_formula_unit": null, "static_permittivity_tensor": null, "electronic_permittivity_tensor": null, "born_charges_e": null, "infrared_active_frequencies_cm-1": null, "permittivity_that_each_adds": null, "other_optical_frequencies_cm-1": null, "highest_polar_longitudinal_frequency_cm-1": null}, "structure": {"origin_choice": 2, "cell": {"a": 4.227, "c": 9.605}, "sites": [["La", "2c", 0.25, 0.25, 0.3797], ["Zn", "2a", 0.75, 0.25, 0], ["Sb", "2c", 0.25, 0.25, 0.8226], ["O", "2b", 0.75, 0.25, 0.5]], "relaxed_in": "r²SCAN", "starting_structure": "a calculated one from the Materials Project"}, "ground_state": {"method": "r²SCAN", "program": "dft", "energy_above_hull_meV_per_atom": 0, "magnetic_order": "none"}, "notes_on_the_results": {"notes": ["The numbers that follow are only as calculated, and are too unsure to count as results. In r²SCAN the least direct gap is only 0.20 eV, which is too small for us to rely on the response to a field.", "Electronic permittivity ε∞, with the ions held: 11.34 in the plane of a and b and 8.30 along c, with a mean of 10.32. Well below the gap and above the vibrations, the mean gives a refractive index of 3.213, and the birefringence is 0.486, with the lower index for a field along c.", "Born charges in e, as means over directions: La +5.07 (principal values +4.76, +4.76 and +5.68), Zn +1.67 (principal values +0.86, +2.08 and +2.08), Sb −3.00 (principal values −3.43, −3.43 and −2.13), O −3.74 (principal values −4.41, −3.40 and −3.40).", "Static permittivity, with the ions free and the cell held: 26.7 in the plane of a and b and 23.7 along c, with a mean of 25.7. Of the 15.4 that the ions add to the mean permittivity, 4.47 comes from the vibration at 131 cm⁻¹ (kinetic energy 53% Zn and 45% Sb), 4.34 from that at 271 cm⁻¹ (91% O) and 2.85 from that at 72 cm⁻¹ (53% La, 34% Sb and 11% Zn). The lowest vibration that adds 0.1 or more is at 57 cm⁻¹ (49% La, 28% Zn and 19% Sb), and adds 1.45. The polar vibrations' mean frequency, weighted by what each adds and taken over inverse squares, is 108 cm⁻¹.", "Optical vibrations at Γ, without the longitudinal shift, in cm⁻¹: 47 (×2), 57* (×2), 72*, 120 (×2), 120, 131* (×2), 145, 155 (×2), 174, 194*, 271* (×2), 291, 385 (×2), 390*. Those marked * are infrared-active. The lowest optical vibration's kinetic energy is 70% Sb and 28% Zn, and the highest one's 91% O. With the field that a long polar wave brings, the highest frequency in any direction is 497 cm⁻¹.", "Spin–orbit coupling closes the gap in r²SCAN, so these values, which leave it out, may be far off.", "The remaining notes are on the crystal's structure and ground state.", "In r²SCAN, a gap as narrow as this crystal's is often half the real one, or less."]}, "run_times": {"this_property": ["r²SCAN DFPT Γ-point phonons, permittivity and Born charges with their ground state (8 atoms, 256 k-points, 1,024-point k-mesh for the field's response in a reduced basis): 2.2 min on 16 vCPUs (AMD EPYC)."]}}